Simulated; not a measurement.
{"formula": "Ca3RuN3", "space_group": "Cmcm", "property": "a calculation that gave no result", "of": {"calculation": "magnetocrystalline anisotropy", "settings": {"functional": "r2SCAN", "self-consistent": true}}, "method": {"name": "magnetocrystalline anisotropy, for the crystal as relaxed in r²SCAN", "program": "dft"}, "notes": ["The remaining notes are on the crystal's structure and ground state.", "r²SCAN can choose the wrong magnetic order, or give one to a crystal that really has none."], "caution": "The crystal's structure or ground state is in some doubt; see the notes after the results.", "structure": {"cell": {"a": 8.51, "b": 10.323, "c": 4.983}, "sites": [["Ca", "4c", 0, 0.1058, 0.25], ["Ca", "8g", 0.2157, 0.3831, 0.25], ["Ru", "4c", 0, 0.6907, 0.25], ["N", "4c", 0, 0.8779, 0.25], ["N", "8g", 0.2031, 0.6232, 0.25]], "relaxed_in": "r²SCAN", "starting_structure": "a calculated one from the Alexandria database"}, "ground_state": {"method": "r²SCAN", "program": "dft", "energy_above_hull_meV_per_atom": 0, "magnetic_order": "antiferromagnetic"}, "notes_on_the_results": {"notes": ["The anisotropy is not settled, since with spin–orbit coupling it is left with under 0.1 eV of gap. The finest k-mesh has 216 points, with a smearing of 0.1 eV.", "The remaining notes are on the crystal's structure and ground state.", "Learned potentials relaxed some other structures of this formula and put them higher, and DFT didn't calculate them, so one may still be lower.", "Calculated moments can open a gap as narrow as this crystal's in one that is really a metal, as r²SCAN's do in TaSe₂, though a real gap may also be wider.", "The ground state leaves out spin–orbit coupling, which is strong on Ru, and can change or remove the moments, and with them the order and any gap."]}, "run_times": {"this_calculation": ["r²SCAN single point with force-theorem magnetic anisotropy, stopped by an error (14 atoms, 216 k-points, spin-polarised): 73 s on 16 vCPUs (AMD EPYC).", "r²SCAN single point (14 atoms, 216 k-points, spin-polarised): 32 s on 16 vCPUs (AMD EPYC).", "pymatgen, Ewald sums of magnetic dipoles: 1 s on 4 vCPUs (AMD EPYC).", "r²SCAN+SOC single point (14 atoms, 216 k-points): 1.9 min on 16 vCPUs (AMD EPYC).", "Together these used 58 vCPU-minutes."]}}